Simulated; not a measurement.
{"formula": "Sc4MgGa3", "space_group": "R-3m", "property": "electric field gradients and quadrupole couplings", "method": {"name": "r²SCAN", "program": "dft", "known_error": "In our tests on 74 crystals, 83 quadrupole couplings of various elements lay typically 10% from the measured ones, and within 25% four times in five, though small ones can be far off."}, "notes": ["The gradients are for atoms at rest. Vzz is the tensor's principal value of largest size. A coupling is the size of eQVzz/h, for the isotope's tabulated quadrupole moment Q (Stone, IAEA, INDC(NDS)-0833, 2021). A site's number counts its element's sites in the structure's order."], "caution": "Some of these results are doubtful; see the notes after them.", "values": {"sites": {"Sc1": {"Vzz_1e21_V_per_m2": 0.54, "asymmetry": 0.0, "isotope": "45Sc", "quadrupole_coupling_size_MHz": 2.86, "highest_NQR_line_MHz": 0.614}, "Sc2": {"Vzz_1e21_V_per_m2": -0.76, "asymmetry": 0.0, "isotope": "45Sc", "quadrupole_coupling_size_MHz": 4.04, "highest_NQR_line_MHz": 0.865}, "Mg": {"Vzz_1e21_V_per_m2": -0.27, "asymmetry": 0.0, "isotope": "25Mg", "quadrupole_coupling_size_MHz": 1.31, "highest_NQR_line_MHz": 0.393}, "Ga1": {"Vzz_1e21_V_per_m2": -0.72, "asymmetry": 0.0, "Vzz_axis": "along c (towards a neighbouring Sc)", "isotope": "69Ga", "quadrupole_coupling_size_MHz": 2.98, "highest_NQR_line_MHz": 1.49}, "Ga2": {"Vzz_1e21_V_per_m2": 1.8, "asymmetry": 0.0, "Vzz_axis": "along c (towards a neighbouring Sc)", "isotope": "69Ga", "quadrupole_coupling_size_MHz": 7.46, "highest_NQR_line_MHz": 3.73}}}, "structure": {"cell": {"a": 4.781, "c": 23.568}, "sites": [["Sc", "6c", 0, 0, 0.1301], ["Sc", "6c", 0, 0, 0.382], ["Mg", "3a", 0, 0, 0], ["Ga", "3b", 0, 0, 0.5], ["Ga", "6c", 0, 0, 0.2594]], "relaxed_in": "r²SCAN", "starting_structure": "a calculated one from the Alexandria database"}, "ground_state": {"method": "r²SCAN", "program": "dft", "energy_above_hull_meV_per_atom": 48, "magnetic_order": "none"}, "notes_on_the_results": {"notes": ["By Löwdin's projections, Ga1's p orbital along the axis of Vzz holds 0.88 electrons, and the two across it 0.89 each on average; Ga2's p orbital along the axis of Vzz holds 0.92 electrons, and the two across it 0.99 each on average. These counts move charge from anions to cations, so they compare only between sites with like neighbours, and to about 0.03 electron. In our tests an imbalance of under 0.2 electron followed the gradient poorly.", "At Sc1, Sc2 and Mg, a coarser mesh of k-points may change the gradient by up to a quarter, or by 0.04 × 10²¹ V/m² where it is small."]}, "run_times": {"this_property": ["r²SCAN single point with electric field gradients, 2 runs (8 atoms): 8 s (1,323 k-points) and 16 s (2,916 k-points) on 16 vCPUs (AMD EPYC).", "r²SCAN single point (8 atoms, 784 k-points): 19 s on 4 vCPUs (AMD EPYC).", "Together these used 7.7 vCPU-minutes."]}}